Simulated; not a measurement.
{"formula": "CaSnSiO5", "space_group": "C2/c", "property": "shifts of the vibrations at Γ with pressure", "method": {"name": "harmonic modes at Γ, from force constants by perturbation theory in r²SCAN, in cells with 2% less and more volume, with the shape and atoms relaxed", "program": "The DFT code, with our own scripts for the modes and their slopes", "known_error": "In our tests on 14 insulators without moments, half of 62 measured slopes, all under 10 cm⁻¹ per GPa, were met within 0.4, and nine in ten within 1.1."}, "notes": ["A Grüneisen parameter is −d ln ν/d ln V, and a slope is that times the frequency over the bulk modulus, both at zero pressure and 0 K.", "Under 50 cm⁻¹ neither a Grüneisen parameter nor a slope counts as a value, since a small error in the forces can change them much.", "In our tests, two codes' Grüneisen parameters differed by up to 0.15 for lines above 170 cm⁻¹, and mostly by up to 0.4 for those from 90 to 150, and none under 90 was compared. For a line near 90 cm⁻¹ that pressure softens fast, they were −5.9 and −4.4.", "Polar modes are taken at their transverse frequencies.", "The cell's angles change too, so the axes' changes needn't add up to the volume's.", "Wavevectors q are in the reciprocal axes of the conventional cell.", "The values leave out spin–orbit coupling.", "The remaining notes are on the crystal's structure and ground state.", "The gap in r²SCAN is typically 20 to 30% too narrow, by our tests."], "caution": "Some of these results are doubtful; see the notes after them.", "structure": {"cell": {"a": 6.696, "b": 8.902, "c": 7.172, "beta": 113.5}, "sites": [["Ca", "4e", 0, 0.3369, 0.25], ["Sn", "4a", 0, 0, 0], ["Si", "4e", 0, 0.6813, 0.25], ["O", "4e", 0, 0.0876, 0.25], ["O", "8f", 0.1093, 0.2131, 0.628], ["O", "8f", 0.1752, 0.4334, 0.9123]], "relaxed_in": "r²SCAN", "starting_structure": "a measured one from the Crystallography Open Database"}, "values": {"highest_mode_slope_cm-1_per_GPa": 5.8, "highest_mode_gruneisen_parameter": 0.72, "least_gruneisen_parameter_of_modes_from_50_cm-1": -0.7, "modes": [{"frequency_cm-1": 17, "symmetry": "Bg", "allowed_in": "Raman", "gruneisen_parameter": null, "slope_cm-1_per_GPa": null, "kinetic_energy_and_motion": "Ca 81%, O 18%"}, {"frequency_cm-1": 48, "symmetry": "Bu", "allowed_in": "infrared", "gruneisen_parameter": null, "slope_cm-1_per_GPa": null, "kinetic_energy_and_motion": "Ca 80%"}, {"frequency_cm-1": 135, "symmetry": "Bu", "allowed_in": "infrared", "gruneisen_parameter": 1.3, "slope_cm-1_per_GPa": 1.4, "kinetic_energy_and_motion": "Sn 56%, O 29%"}, {"frequency_cm-1": 136, "symmetry": "Bg", "allowed_in": "Raman", "gruneisen_parameter": -0.7, "slope_cm-1_per_GPa": -0.8, "kinetic_energy_and_motion": "O 69%, Ca 16%"}, {"frequency_cm-1": 137, "symmetry": "Au", "allowed_in": "infrared", "gruneisen_parameter": 0.6, "slope_cm-1_per_GPa": 0.7, "kinetic_energy_and_motion": "Sn 61%, O 33%"}, {"frequency_cm-1": 167, "symmetry": "Ag", "allowed_in": "Raman", "gruneisen_parameter": 1.7, "slope_cm-1_per_GPa": 2.4, "kinetic_energy_and_motion": "O 61%, Ca 26%"}, {"frequency_cm-1": 173, "symmetry": "Bg", "allowed_in": "Raman", "gruneisen_parameter": 0.96, "slope_cm-1_per_GPa": 1.4, "kinetic_energy_and_motion": "O 87%; turns SiO₄ groups"}, {"frequency_cm-1": 204, "symmetry": "Bu", "allowed_in": "infrared", "gruneisen_parameter": 0.23, "slope_cm-1_per_GPa": 0.4, "kinetic_energy_and_motion": "O 40%, Sn 38%, Si 16%"}, {"frequency_cm-1": 215, "symmetry": "Bu", "allowed_in": "infrared", "gruneisen_parameter": 1.26, "slope_cm-1_per_GPa": 2.3, "kinetic_energy_and_motion": "Ca 43%, O 42%"}, {"frequency_cm-1": 216, "symmetry": "Bg", "allowed_in": "Raman", "gruneisen_parameter": 2.93, "slope_cm-1_per_GPa": 5.2, "kinetic_energy_and_motion": "Ca 81%, O 17%"}, {"frequency_cm-1": 237, "symmetry": "Au", "allowed_in": "infrared", "gruneisen_parameter": 0.44, "slope_cm-1_per_GPa": 0.9, "kinetic_energy_and_motion": "Sn 60%, O 22%, Ca 18%"}, {"frequency_cm-1": 249, "symmetry": "Bu", "allowed_in": "infrared", "gruneisen_parameter": 0.62, "slope_cm-1_per_GPa": 1.3, "kinetic_energy_and_motion": "O 75%, Sn 20%; turns SiO₄ groups"}, {"frequency_cm-1": 252, "symmetry": "Au", "allowed_in": "infrared", "gruneisen_parameter": 0.82, "slope_cm-1_per_GPa": 1.7, "kinetic_energy_and_motion": "O 54%, Sn 44%"}, {"frequency_cm-1": 266, "symmetry": "Bu", "allowed_in": "infrared", "gruneisen_parameter": 0.14, "slope_cm-1_per_GPa": 0.3, "kinetic_energy_and_motion": "O 56%, Sn 29%"}, {"frequency_cm-1": 285, "symmetry": "Bg", "allowed_in": "Raman", "gruneisen_parameter": 0.83, "slope_cm-1_per_GPa": 2.0, "kinetic_energy_and_motion": "O 74%, Si 25%"}, {"frequency_cm-1": 294, "symmetry": "Ag", "allowed_in": "Raman", "gruneisen_parameter": 1.66, "slope_cm-1_per_GPa": 4.1, "kinetic_energy_and_motion": "Ca 64%, O 35%"}, {"frequency_cm-1": 294, "symmetry": "Bu", "allowed_in": "infrared", "gruneisen_parameter": 1.92, "slope_cm-1_per_GPa": 4.7, "kinetic_energy_and_motion": "O 54%, Si 21%, Sn 17%"}, {"frequency_cm-1": 298, "symmetry": "Bg", "allowed_in": "Raman", "gruneisen_parameter": 1.05, "slope_cm-1_per_GPa": 2.6, "kinetic_energy_and_motion": "O 70%, Si 25%; shifts SiO₄ groups"}, {"frequency_cm-1": 314, "symmetry": "Au", "allowed_in": "infrared", "gruneisen_parameter": 0.96, "slope_cm-1_per_GPa": 2.5, "kinetic_energy_and_motion": "O 60%, Ca 17%"}, {"frequency_cm-1": 319, "symmetry": "Ag", "allowed_in": "Raman", "gruneisen_parameter": 0.95, "slope_cm-1_per_GPa": 2.5, "kinetic_energy_and_motion": "O 81%, Si 17%"}, {"frequency_cm-1": 322, "symmetry": "Au", "allowed_in": "infrared", "gruneisen_parameter": 0.77, "slope_cm-1_per_GPa": 2.1, "kinetic_energy_and_motion": "Sn 45%, Ca 35%, O 17%"}, {"frequency_cm-1": 340, "symmetry": "Bu", "allowed_in": "infrared", "gruneisen_parameter": 0.42, "slope_cm-1_per_GPa": 1.2, "kinetic_energy_and_motion": "O 91%; turns SiO₄ groups"}, {"frequency_cm-1": 341, "symmetry": "Bg", "allowed_in": "Raman", "gruneisen_parameter": 1.01, "slope_cm-1_per_GPa": 2.9, "kinetic_energy_and_motion": "O 92%; turns SiO₄ groups"}, {"frequency_cm-1": 357, "symmetry": "Ag", "allowed_in": "Raman", "gruneisen_parameter": 0.84, "slope_cm-1_per_GPa": 2.5, "kinetic_energy_and_motion": "O 100%; bends SiO₄ groups"}, {"frequency_cm-1": 414, "symmetry": "Au", "allowed_in": "infrared", "gruneisen_parameter": 0.87, "slope_cm-1_per_GPa": 3.0, "kinetic_energy_and_motion": "O 90%; bends SiO₄ groups"}, {"frequency_cm-1": 441, "symmetry": "Ag", "allowed_in": "Raman", "gruneisen_parameter": 1.06, "slope_cm-1_per_GPa": 3.9, "kinetic_energy_and_motion": "O 96%; bends SiO₄ groups"}, {"frequency_cm-1": 457, "symmetry": "Au", "allowed_in": "infrared", "gruneisen_parameter": 0.87, "slope_cm-1_per_GPa": 3.3, "kinetic_energy_and_motion": "O 90%; bends SiO₄ groups"}, {"frequency_cm-1": 486, "symmetry": "Bu", "allowed_in": "infrared", "gruneisen_parameter": 0.65, "slope_cm-1_per_GPa": 2.6, "kinetic_energy_and_motion": "O 62%, Si 33%; bends SiO₄ groups"}, {"frequency_cm-1": 509, "symmetry": "Ag", "allowed_in": "Raman", "gruneisen_parameter": 0.74, "slope_cm-1_per_GPa": 3.1, "kinetic_energy_and_motion": "O 89%"}, {"frequency_cm-1": 527, "symmetry": "Au", "allowed_in": "infrared", "gruneisen_parameter": 0.21, "slope_cm-1_per_GPa": 0.9, "kinetic_energy_and_motion": "O 62%, Si 31%; bends SiO₄ groups"}, {"frequency_cm-1": 535, "symmetry": "Bg", "allowed_in": "Raman", "gruneisen_parameter": 0.49, "slope_cm-1_per_GPa": 2.2, "kinetic_energy_and_motion": "O 79%, Si 20%; bends SiO₄ groups"}, {"frequency_cm-1": 548, "symmetry": "Bg", "allowed_in": "Raman", "gruneisen_parameter": 0.61, "slope_cm-1_per_GPa": 2.8, "kinetic_energy_and_motion": "O 78%, Si 21%; bends SiO₄ groups"}, {"frequency_cm-1": 551, "symmetry": "Bu", "allowed_in": "infrared", "gruneisen_parameter": 0.56, "slope_cm-1_per_GPa": 2.6, "kinetic_energy_and_motion": "O 70%, Si 24%; bends SiO₄ groups"}, {"frequency_cm-1": 561, "symmetry": "Au", "allowed_in": "infrared", "gruneisen_parameter": 1.3, "slope_cm-1_per_GPa": 6.1, "kinetic_energy_and_motion": "O 87%"}, {"frequency_cm-1": 568, "symmetry": "Ag", "allowed_in": "Raman", "gruneisen_parameter": 0.61, "slope_cm-1_per_GPa": 2.9, "kinetic_energy_and_motion": "O 81%, Si 16%; bends SiO₄ groups"}, {"frequency_cm-1": 733, "symmetry": "Bg", "allowed_in": "Raman", "gruneisen_parameter": 1.29, "slope_cm-1_per_GPa": 7.9, "kinetic_energy_and_motion": "O 90%; stretches Sn–O"}, {"frequency_cm-1": 792, "symmetry": "Bu", "allowed_in": "infrared", "gruneisen_parameter": 1.29, "slope_cm-1_per_GPa": 8.5, "kinetic_energy_and_motion": "O 88%; stretches Sn–O"}, {"frequency_cm-1": 857, "symmetry": "Bg", "allowed_in": "Raman", "gruneisen_parameter": 0.68, "slope_cm-1_per_GPa": 4.8, "kinetic_energy_and_motion": "O 59%, Si 41%; stretches Si–O antisymmetrically"}, {"frequency_cm-1": 860, "symmetry": "Au", "allowed_in": "infrared", "gruneisen_parameter": 0.72, "slope_cm-1_per_GPa": 5.2, "kinetic_energy_and_motion": "O 89%; stretches Si–O"}, {"frequency_cm-1": 866, "symmetry": "Bu", "allowed_in": "infrared", "gruneisen_parameter": 0.59, "slope_cm-1_per_GPa": 4.2, "kinetic_energy_and_motion": "O 61%, Si 39%; stretches Si–O antisymmetrically"}, {"frequency_cm-1": 868, "symmetry": "Ag", "allowed_in": "Raman", "gruneisen_parameter": 0.78, "slope_cm-1_per_GPa": 5.6, "kinetic_energy_and_motion": "O 84%, Si 16%; stretches Si–O"}, {"frequency_cm-1": 895, "symmetry": "Bu", "allowed_in": "infrared", "gruneisen_parameter": 0.83, "slope_cm-1_per_GPa": 6.2, "kinetic_energy_and_motion": "O 64%, Si 35%; stretches Si–O antisymmetrically"}, {"frequency_cm-1": 896, "symmetry": "Ag", "allowed_in": "Raman", "gruneisen_parameter": 0.41, "slope_cm-1_per_GPa": 3.1, "kinetic_energy_and_motion": "O 73%, Si 27%; stretches Si–O"}, {"frequency_cm-1": 911, "symmetry": "Au", "allowed_in": "infrared", "gruneisen_parameter": 0.45, "slope_cm-1_per_GPa": 3.4, "kinetic_energy_and_motion": "O 67%, Si 33%; stretches Si–O antisymmetrically"}, {"frequency_cm-1": 958, "symmetry": "Bg", "allowed_in": "Raman", "gruneisen_parameter": 0.72, "slope_cm-1_per_GPa": 5.8, "kinetic_energy_and_motion": "O 68%, Si 32%; stretches Si–O antisymmetrically"}], "bulk_modulus_GPa": 120, "percent_change_of_axes_for_1_percent_of_volume": {"a": 0.51, "b": 0.16, "c": 0.43}}, "ground_state": {"method": "r²SCAN", "program": "dft", "energy_above_hull_meV_per_atom": 0, "magnetic_order": "none"}, "notes_on_the_results": {"notes": ["The line at 17 cm⁻¹ moves too unevenly on the two sides to have a single slope. Squeezing and stretching give Grüneisen parameters of −7.75 and −17.84. Any other figure for such a line is the mean of the two sides', and counts as no value.", "The lowest frequency is too near zero to tell whether the crystal would distort, since for such a vibration a real one under 20 cm⁻¹ can't be told from an imaginary one.", "Its harmonic spectrum, by frozen waves, has a mode of 24i cm⁻¹ at q = (0, 1/2, 0), so the crystal may distort at 0 K, and all of this is for the undistorted structure."]}, "run_times": {"this_property": ["r²SCAN relaxation in a fixed cell, 5 runs (16 atoms, 245 k-points): from 9 s (1 step) to 59 s (5 steps) on 16 vCPUs, summing to 2.2 min.", "r²SCAN relaxation in a fixed cell, 4 runs (16 atoms, 245 k-points): from 14 s (2 steps) to 19 s (3 steps) on 16 vCPUs (AMD EPYC), summing to 64 s.", "r²SCAN DFPT Γ-point phonons with their ground state, 3 runs (16 atoms, 48 k-points): 21 to 24 s each on 16 vCPUs (AMD EPYC), summing to 69 s.", "Together these used 71 vCPU-minutes."]}}